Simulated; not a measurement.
{"formula": "SnCl2", "space_group": "Pnma", "property": "a U for most anions' p and metals' d shells, and the gap", "method": {"name": "ACBN0, starting from the crystal as relaxed in r²SCAN+rVV10", "program": "Octopus 16.4; Quantum ESPRESSO 7.5", "run_in": "PBEsol+U by ACBN0", "as_run": ["Octopus calculated a U, less its J, for each shell below, from its own orbitals and occupations by ACBN0, self-consistently in PBEsol, without spin or spin–orbit coupling and with no atom moved."], "by_quantity": ["band gap: PBEsol with ACBN0's U's"], "in_general": "ACBN0 gives most anions' p shells and most metals' filled or filling d shells a U, from their Hartree–Fock energy, self-consistently in PBEsol without spin–orbit coupling. Its orbitals aren't orthogonalised, which can change gaps by 1 eV. A magnet starts from its ground state's order, and its orbitals' states aren't searched. On 67 crystals, four magnetic, our tests missed measured gaps by 0.5 eV on average, and by up to 2.4. Octopus calculates the U's and the bands, and Quantum ESPRESSO checks the gap with the same U's. Our own scripts read the gaps from them."}, "notes": ["Octopus calculated a U, less its J, for each shell below, from its own orbitals and occupations by ACBN0, self-consistently in PBEsol, without spin or spin–orbit coupling and with no atom moved.", "The band edges were sought on the k-mesh, and at the ground state's own edges and nearest valleys."], "values": {"band_gap_by_ACBN0_in_eV": 3.79, "mean_U_of_the_most_electronegative_anion's_p_shell_by_ACBN0_in_eV": 6.1}, "structure": {"cell": {"a": 7.828, "b": 4.315, "c": 9.305}, "sites": [["Sn", "4c", 0.2306, 0.25, 0.0708], ["Cl", "4c", 0.0226, 0.25, 0.848], ["Cl", "4c", 0.143, 0.25, 0.4222]], "relaxed_in": "r²SCAN+rVV10", "starting_structure": "a measured one from the Crystallography Open Database"}, "notes_on_the_results": {"notes": ["Hubbard U: Sn 4d 17.16, Cl1 3p 6.13 and Cl2 3p 6.05 eV. No other shell gets one. A state counts towards a U by its share on that shell, so the U is smaller, often by half, where the shell's band mixes with another.", "Band gap: those U's give 3.79 eV (Quantum ESPRESSO, which checks it, gives 3.78 eV). It is indirect, and the least direct one is 4.10 eV. In plain PBEsol, on the same structure, the gap is 2.94 eV."]}, "run_times": {"this_calculation": ["Octopus, PBEsol ACBN0 self-consistent DFT+U ground state with a second run without U (12 atoms, 16 k-points, 26×46×56 real-space grid): 16 min on 16 vCPUs (Intel Xeon)."]}}